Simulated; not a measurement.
{"property": "adsorption energy", "adsorbate": "GaEt3", "adsorbate_name": "triethylgallium", "adsorbate_formula": "C6H15Ga", "surface": "bare TiN(100)", "series": ["Adsorption of compounds of Ga on bare TiN(100), changing the ligands", "Adsorption of GaEt3 on the metals, nitrides and oxides that meet in selective deposition, changing the surface"], "definition": "The energy of the slab with one adsorbate, less those of the relaxed clean slab and the free adsorbate, so that a negative one means binding. It has no zero-point, thermal or spin–orbit term.", "method": "Plane-wave PAW DFT, with a dipole correction and Gaussian smearing of 0.2 eV, extrapolated to none. r²SCAN+rVV10 relaxed the slabs at a cutoff of 570 eV with a shifted 2×2 mesh, and their energies are single points with a Γ-centred 3×3 mesh. rev-vdW-DF2 and vdW-DF2 each relaxed the lowest structure and its references again, with no search of its own (so a looser form may be lower in it) and with the slab scaled to its own lattice, at 510 eV (570 for vdW-DF2). The free adsorbate is in a box, at Γ with 0.01 eV of smearing, relaxed from a conformer that the learned potential OrbMol chose. The DFT code's cutoffs are the middle of a smooth edge, and its single points have its search for lower electronic states. The slab's runs have no spin.", "slab": "The slab was cut from the bulk crystal, with 4 atomic layers. The lowest 2 are held at the bulk's places. Its cell has 52 Ti and 52 N, and one adsorbate on one side, which is 0.86 per nm².", "search": "The learned potential PET-MAD with D3 and another learned potential proposed poses from 240 starts and 48 further moves. DFT took a few steps in 8 trials, and went on to relax 4. The search was for the whole molecule, and didn't look for its reactions, whose products may lie much lower. Starts were put in contact, so a barrier may lie between the gas and a structure here.", "known_errors": "Against 5 measured energies of small molecules on RuO₂, IrO₂ and TiN, r²SCAN+rVV10 failed our check. It missed them by 0.47 eV on average (41% of their mean), mostly binding too strongly. The other methods' errors in the energies were 31% in rev-vdW-DF2, 17% in vdW-DF2 and 36% in RPBE. None of those adsorbates had Ga. Against the RPA on its own structures, on Cu, Ru, Mo and TiN, r²SCAN+rVV10 bound molecules more strongly by 0.42 eV on average (44%, in 38 cases), and atoms and radicals by 0.45 eV (12%, in 17). rev-vdW-DF2 did so by 21% and 13%. In 70 random cases, two searches that were at least as thorough as this one differed by over 0.05 eV in five (by up to 1.2 eV, or about 50%), and in a sixth only one of them found a minimum with the molecule whole. So a lower structure is missed in a few per cent or more. In 25 cases, 1.3 to 2 times the area moved the energy by 0.02 eV on average (1%), and 0.19 at most. On ten metallic faces two more held layers moved CO's and O's energies by 0.06 eV on average (2%), and by 0.13 at most. ", "adsorption_energy_eV": {"r²SCAN+rVV10": -1.73, "rev-vdW-DF2": -1.38, "vdW-DF2": -0.92}, "agreement": "The 3 functionals agree on the sign. They span 0.81 eV, or 47% of r²SCAN+rVV10's value.", "log10_of_the_desorption_rate_per_s": {"about": "Only an estimate, which takes the binding energy for the barrier. Its prefactor of 1e16 per second is assumed, and could be off by two or three powers of ten. Each 0.1 eV of error in the energy is about another, and r²SCAN+rVV10 mostly binds too strongly, so the true rate is probably higher, and may lie outside the range. A reaction may come first.", "150 °C": {"r²SCAN+rVV10": -5, "range_over_the_functionals": [-5, 5]}, "300 °C": {"r²SCAN+rVV10": 1, "range_over_the_functionals": [1, 8]}}, "in_r²SCAN+rVV10": {"geometry": {"about": "A bond here is a distance within 0.4 Å of the sum of two covalent radii, or 0.3 Å with H.", "binding": "Its Ga is bonded to 1 N of the surface; 1 of its H is bonded to 1 Ti of the surface; 2 of its C are each bonded to 1 Ti of the surface.", "bonds_to_the_surface": {"adsorbate Ga (which had bonds to 3 C) to surface N (which had bonds to 5 Ti)": {"ang": [2.11], "bond_index_ICOBI": [0.52]}, "adsorbate H (which had bonds to 1 C) to surface Ti (which had 5 N among its neighbours)": {"ang": [2.2], "bond_index_ICOBI": [0.04]}, "adsorbate C (which had bonds to 1 C, 2 H and 1 Ga) to surface Ti (which had 5 N among its neighbours)": {"ang": [2.72, 2.73], "bond_index_ICOBI": [0.11, 0.1]}}, "height_of_its_lowest_Ga_over_the_outermost_N_and_Ti_ang": 2.23, "its_most_changed_bonds_free_and_adsorbed_ang": {"Ga–C": [[1.971, 2.039], [1.971, 2.033], [1.971, 1.997]]}, "angles_free_and_adsorbed_deg": {"at its bonded Ga": [[119.9, 120.0, 120.0], [109.3, 110.4, 113.8]]}, "largest_move_in_the_slab_but_for_H_ang": {"N": 0.09}, "shortest_distance_to_its_periodic_images_ang": 4.43}, "parts_of_the_energy_eV": {"straining_the_slab": 0.16, "straining_the_adsorbate": 0.7, "between_its_periodic_images_without_the_slab": -0.01, "joining_the_two_in_those_shapes": -2.58}, "rVV10's_term_within_the_whole_eV": -0.75, "bader_charges_e": {"net_on_the_adsorbate's_atoms": -0.18, "at_its_closest_bonds_before_and_after": {"adsorbate Ga (which had bonds to 3 C)": [1.26, 1.29], "surface N (which had bonds to 5 Ti)": [-1.78, -1.83], "adsorbate H (which had bonds to 1 C)": [-0.02, -0.06], "adsorbate C (which had bonds to 1 C, 2 H and 1 Ga)": [-0.36, -0.42]}}, "dipole_of_the_free_adsorbate_debye": 0.01, "work_function_clean_and_covered_eV": [2.78, 2.9], "d_band_centre_of_the_clean_site_from_the_fermi_level_eV": {"Ti": 0.83}, "other_relaxed_structures": [{"binding": "Its Ga is bonded to 1 N of the surface; 1 of its H is bonded to 1 Ti of the surface; 1 of its C is bonded to 1 Ti of the surface.", "closest_bonds": ["adsorbate Ga (which had bonds to 3 C) to surface N (which had bonds to 5 Ti), 2.09 Å", "adsorbate H (which had bonds to 1 C) to surface Ti (which had 5 N among its neighbours), 2.20 Å"], "energy_from_the_same_zero_eV": -1.73}], "structure": {"about": "In Å, from the slab's nearest atom, with z along the outward normal.", "cell_ang": [[10.77, 0.0, 0.0], [0.0, 10.77, 0.0], [0.0, 0.0, 27.0]], "adsorbate": ["Ga 0.28 0.29 2.07", "C -2.19 -1.07 3.06", "C -0.67 -1.23 2.94", "H -2.66 -1.92 3.56", "H -2.45 -0.17 3.62", "H -2.69 -0.98 2.09", "H -0.44 -2.19 2.45", "H -0.24 -1.32 3.94", "C 0.52 3.11 3.14", "C -0.49 2.12 2.55", "H 1.35 3.30 2.46", "H 0.06 4.07 3.37", "H 0.96 2.73 4.07", "H -1.22 1.84 3.31", "H -1.13 2.66 1.84", "C 2.72 -1.07 3.15", "C 2.26 0.25 2.53", "H 2.13 -1.33 4.03", "H 2.61 -1.90 2.44", "H 3.77 -1.04 3.46", "H 3.04 0.62 1.85", "H 2.26 1.04 3.30"], "nearest_atoms_of_the_slab": ["N 0.00 0.00 0.00", "Ti -0.43 2.12 -0.18", "Ti 2.13 0.42 -0.18", "N 4.17 0.84 -0.11", "Ti -2.12 -0.42 -0.23", "N -0.83 4.16 -0.10", "N 2.50 -1.66 -0.11", "N -2.50 1.67 -0.10", "N -4.14 -0.83 -0.09", "N 1.67 2.51 -0.10", "Ti 0.41 -2.11 -0.23", "N -1.66 -2.49 -0.11", "Ti -2.91 3.74 -0.25", "Ti 1.25 4.58 -0.24", "Ti -3.72 -2.90 -0.25", "Ti 3.73 2.92 -0.24", "Ti 4.58 -1.25 -0.25", "Ti 2.91 -3.72 -0.24", "N 0.83 -4.13 -0.08", "N 3.32 4.98 -0.09", "Ti -1.24 -4.56 -0.24", "Ti -4.56 1.26 -0.25", "N 4.97 -3.31 -0.09"]}}, "as_the_other_functionals_relaxed_it": {"rev-vdW-DF2": {"lattice_longer_by_percent": 0.1, "binding": "Its Ga is bonded to 1 N of the surface; 1 of its C is bonded to 1 Ti of the surface.", "bond_from_its_Ga_to_N_ang": 2.16}, "vdW-DF2": {"lattice_longer_by_percent": 2.5, "binding": "Its Ga is near enough to the surface's Ti for a long or partial bond.", "distance_from_its_Ga_to_Ti_ang": 3.17}}, "orbital_levels_from_the_vacuum_eV": {"about": "An empty level within 1.2 eV of the vacuum is left out.", "r²SCAN+rVV10": {"free_adsorbate": {"highest_filled": -5.84}}}, "runs_below": "They are those on the slab with its adsorbate, and any that ran out of memory. The references' had like inputs, and are left out with their warnings. The first steps were stopped after six on purpose, which the DFT code can call a failure.", "run_times": ["relaxations with a learned potential, and not DFT (126 atoms): 43 s on one shared H100.", "search for poses with the learned potential PET-MAD-S 1.6.0 and D3 (126 atoms): 1,729 s on 16 vCPUs (AMD EPYC).", "r²SCAN+rVV10 first steps from several poses in the DFT code, 2 runs (126 atoms): 1,148 to 1,552 s each on 8 vCPUs (AMD EPYC).", "r²SCAN+rVV10 relaxation, 4 runs (126 atoms): 117 to 1,277 s each on 8 vCPUs (AMD EPYC, Intel Xeon).", "r²SCAN+rVV10 single point, 3 runs (126 atoms): 345 to 808 s each on 16 vCPUs (AMD EPYC).", "run in the DFT code that needed more memory: 362 s on 8 vCPUs (AMD EPYC).", "rev-vdW-DF2 relaxation (126 atoms): 228 s on 8 vCPUs (AMD EPYC).", "rev-vdW-DF2 single point (126 atoms): 116 s on 16 vCPUs (AMD EPYC).", "vdW-DF2 relaxation (126 atoms): 658 s on 8 vCPUs (AMD EPYC).", "vdW-DF2 single point (126 atoms): 105 s on 16 vCPUs (AMD EPYC)."]}